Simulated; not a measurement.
{"formula": "Sr3Fe2Cu2As4", "space_group": "P2/c", "property": "band gap", "method": {"name": "HSE06, without phonons or spin–orbit coupling", "program": "dft", "known_error": "In our tests HSE06 closed several narrow gaps, of up to 0.3 eV, and an optical one of 0.75 eV. A zero can also be false where the real crystal has a lower symmetry."}, "notes": ["The run keeps the crystal's symmetry, so it could miss a gap that needs orbitals or charges to order.", "The remaining notes are on the crystal's structure and ground state.", "r²SCAN puts the magnetic metals Cr, Fe and Co too low in energy beside many of their compounds, so one that has been made can seem unstable, most of all where that element is among its competing phases.", "r²SCAN can give a metal moments that are too large, or that the real one lacks, and can choose the wrong order."], "values": {"band_gap_eV": 0.0}, "structure": {"cell": {"a": 15.961, "b": 4.175, "c": 7.222, "beta": 90.86}, "sites": [["Sr", "2e", 0, 0.2499, 0.25], ["Sr", "4g", 0.2736, 0.2408, 0.259], ["Fe", "4g", 0.4518, 0.2296, 0.596], ["Cu", "4g", 0.1372, 0.2508, 0.9211], ["As", "4g", 0.1357, 0.2504, 0.5878], ["As", "4g", 0.3976, 0.2697, 0.9313]], "relaxed_in": "r²SCAN", "starting_structure": "a calculated one from the Alexandria database"}, "ground_state": {"method": "r²SCAN", "program": "dft", "energy_above_hull_meV_per_atom": 43, "band_gap_eV": 0.0, "magnetic_order": "antiferromagnetic"}, "notes_on_the_results": {"notes": ["The bands touch, cross or nearly do, so any gap is under 0.05 eV.", "The band edges aren't followed once the gap has closed, so how far the bands overlap or have crossed is unknown.", "The remaining notes are on the crystal's structure and ground state.", "The crystal's relaxation began in space group P-3m1 with 11 atoms in the primitive cell, and didn't keep that symmetry."]}, "run_times": {"this_property": ["HSE06 single point with band energies (44 atoms, 9 k-points, bands at 3 k-points, spin-polarised): 5.6 min on 32 vCPUs (Intel Xeon).", "HSE06 single point (44 atoms, 9 k-points, spin-polarised): 3.0 min on 32 vCPUs (Intel Xeon).", "Together these used 4.6 vCPU-hours."]}}